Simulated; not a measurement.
{"formula": "CaZrPt2As2", "space_group": "P6_3/mmc", "property": "electric field gradients and quadrupole couplings", "method": {"name": "r²SCAN", "program": "dft", "known_error": "In our tests on 74 crystals, 83 quadrupole couplings of various elements lay typically 10% from the measured ones, and within 25% four times in five, though small ones can be far off."}, "notes": ["The gradients are for atoms at rest. Vzz is the tensor's principal value of largest size. A coupling is the size of eQVzz/h, for the isotope's tabulated quadrupole moment Q (Stone, IAEA, INDC(NDS)-0833, 2021).", "Spin–orbit coupling is left out, which can move the gradients at and beside Pt. In our tests it moved some heavy elements' by next to nothing, and Bi's in Bi₂Se₃ by over half."], "caution": "Some of these results are doubtful; see the notes after them.", "structure": {"cell": {"a": 4.208, "c": 15.458}, "sites": [["Ca", "2a", 0, 0, 0], ["Zr", "2b", 0, 0, 0.25], ["Pt", "4f", "1/3", "2/3", 0.1544], ["As", "4f", "1/3", "2/3", 0.6196]], "relaxed_in": "r²SCAN", "starting_structure": "a calculated one, made by putting other elements into a structure from the Materials Project or the Crystallography Open Database and relaxing it with the learned potential PET-OMat"}, "values": {"sites": {"Ca": {"Vzz_1e21_V_per_m2": 0.47, "asymmetry": 0.0, "isotope": "43Ca", "quadrupole_coupling_size_MHz": 0.466, "highest_NQR_line_MHz": 0.1}, "Zr": {"Vzz_1e21_V_per_m2": 3.15, "asymmetry": 0.0, "isotope": "91Zr", "quadrupole_coupling_size_MHz": 13.4, "highest_NQR_line_MHz": 4.02}, "Pt": {"Vzz_1e21_V_per_m2": null}, "As": {"Vzz_1e21_V_per_m2": -7.41, "asymmetry": 0.0, "Vzz_axis": "along c", "isotope": "75As", "quadrupole_coupling_size_MHz": 55.7, "highest_NQR_line_MHz": 27.9}}}, "ground_state": {"method": "r²SCAN", "program": "dft", "energy_above_hull_meV_per_atom": 35, "magnetic_order": "none"}, "notes_on_the_results": {"notes": ["In 10²¹ V/m², Vzz comes out as +20.7 (asymmetry 0.00) at Pt. That isn't given as a value, since it's what is left of large parts that cancel, on which our codes have disagreed.", "By Löwdin's projections, As's p orbital along the axis of Vzz holds 1.39 electrons, and the two across it 1.26 each on average. These counts move charge from anions to cations, so they compare only between sites with like neighbours, and to about 0.03 electron. In our tests an imbalance of under 0.2 electron followed the gradient poorly.", "At Ca and Zr, a coarser mesh of k-points may change the gradient by up to a quarter, or by 0.04 × 10²¹ V/m² where it is small."]}, "run_times": {"this_property": ["r²SCAN single point with electric field gradients (12 atoms, 1,125 k-points): 14 s on 16 vCPUs (AMD EPYC).", "r²SCAN single point with electric field gradients (12 atoms, 576 k-points): 30 s on 4 vCPUs (AMD EPYC).", "r²SCAN single point (12 atoms, 576 k-points): 39 s on 4 vCPUs (AMD EPYC).", "Together these used 8.3 vCPU-minutes."]}}